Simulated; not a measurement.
{"formula": "Y3BiO7", "space_group": "P-1", "property": "point defect", "of": {"defect": "interstitial H"}, "method": {"name": "r²SCAN supercell at one k-point, searched from several starting structures in PBEsol, corrected for its size, and set against HSE06's band edges", "program": "VASP 6.6.1, with our DFT code for the band edges and the permittivity, and pydefect 0.10.1 for the correction"}, "notes": ["Charges from +1 to −1 were calculated, in a supercell of 66 atoms whose images lie 9.9 Å apart. There, at one mean-value k-point, away from Γ, VASP relaxed eleven defect structures with PBEsol, and then, with r²SCAN, the best at each charge that the defect held. A relaxation stops, often at its first step in the second functional, once it is predicted to gain under 4 meV more in the first or 8 meV in the second, and that gain is counted. One that runs out of steps may have up to 50 meV left. The size correction (after Kumagai and Oba) uses a static permittivity of 15 to 21 by axis.", "Only its likeliest places were calculated, so a lower one may have been missed. Only the nearest neighbours are listed, so longer bonds may be left out. In such a compound of Bi, HSE06's gap may be too wide as well as too narrow, and the levels' depths err with it. The edges' error also passes into the formation energies of charged states, and of those with a shallow or localised carrier.", "The remaining notes are on the crystal's structure and ground state.", "The gap in r²SCAN is typically 20 to 30% too narrow, by our tests."], "caution": "Some of these results are doubtful; see the notes after them.", "values": {"host_band_gap_eV": 3.05, "stable_charges": [1, -1], "further_charges_may_be_stable": true, "transition_levels": [{"charges": "+1/-1", "above_valence_band_eV": 2.1, "below_conduction_band_eV": 0.95}], "formation_energy_with_fermi_level_at_valence_band_top_eV": {"+1": -1.18, "-1": 3.02}, "formation_energy_with_fermi_level_in_mid_gap_eV": 0.35, "growth_for_these_energies": {"chemical_potentials_from_elements_at_0_K_eV": {"H": -1.47}, "in_equilibrium_with": ["solid Y₂O₃ from the Materials Project", "solid Y₃Bi₅O₁₂ (structure by analogy)", "solid YO(OH) from the Materials Project"]}}, "structure": {"cell": {"a": 6.497, "b": 6.488, "c": 7.643, "alpha": 73.1, "beta": 89.69, "gamma": 81.3}, "sites": [["Y", "2i", 0.2651, 0.4768, 0.3869], ["Y", "2i", 0.271, 0.4629, 0.8827], ["Y", "2i", 0.462, 0.9944, 0.2516], ["Bi", "1a", 0, 0, 0], ["Bi", "1b", 0, 0, 0.5], ["O", "2i", 0.0672, 0.6517, 0.6206], ["O", "2i", 0.0741, 0.6708, 0.0366], ["O", "2i", 0.1209, 0.9013, 0.2754], ["O", "2i", 0.2964, 0.0712, 0.5145], ["O", "2i", 0.2996, 0.0759, 0.9517], ["O", "2i", 0.4436, 0.3515, 0.1671], ["O", "2i", 0.4545, 0.3624, 0.6555]], "relaxed_in": "r²SCAN", "starting_structure": "a guess, made by putting other elements into another crystal's structure, and relaxing or resizing it with learned potentials"}, "ground_state": {"method": "r²SCAN", "program": "our DFT code", "energy_above_hull_meV_per_atom": 0, "magnetic_order": "none"}, "notes_on_the_results": {"notes": ["Aligned by the mean electrostatic potential, HSE06's valence-band top lies 0.74 eV below r²SCAN's, and its conduction-band bottom 0.25 eV above r²SCAN's, whose gap is 2.05 eV with the supercell's settings. These values leave out spin–orbit coupling, which widens the ground state's gap by 0.04 eV. Unless it is said below, a deep level stays put while those edges move, so its depth changes by that edge's shift.", "The level (+1/−1) is where those two charges cross, but the charge 0 may be stable between them, since the search for a trapped electron found only one that has at most a quarter of its orbital on any one atom, and whose depth this method can't give. Such a carrier can still be a small polaron that one atom shares with its neighbours. By r²SCAN or r²SCAN+rVV10, with the self-interaction taken out, most that we examined had over two thirds of their orbital on seven atoms. The charge of −1 may not be stable at all, since the state at a charge of 0 may lie lower.", "At a charge of +1, it has 1 O at 1.03 Å. At a charge of −1, it has 1 O at 0.99 Å, and one O atom has moved 1.0 Å towards it.", "By these energies the crystal can't form from O₂ at 1000 K and 1 bar (−1.10 eV for O), so the growth that needs the least of that gas is taken, whether or not it is the best. From H₂ gas at 1000 K and 1 bar, whatever else that would form, H⁺ costs −1.94 eV with the Fermi level at the valence-band top.", "These further numbers aren't settled. A state at a charge of 0 isn't counted, since a carrier might trap itself more deeply. If it is counted, then by r²SCAN's own states, at +1, 0 and −1, the metastable (+1/0) lies 0.72 eV below the conduction-band bottom. At a charge of 0 the search for a trapped electron found one that is bound by 0.99 eV, but only 23% of it lies on its leading atom. The distortion that traps the electron costs 0.96 eV, so that its light would peak at 1.10 eV.", "H is bonded at −1 as it is at +1, so it isn't a hydride there, and the two electrons are on the host.", "Steam and hydrogen's other gaseous compounds are counted only as solids at 0 K, so in a crystal that hydrogen reduces easily the true formation energy is higher. With the Fermi level less than 1.18 eV above the valence-band top, or less than 0.02 eV below the conduction-band bottom, its energy is below zero, so it would form until it had pushed the Fermi level back.", "The remaining notes are on the crystal's structure and ground state.", "Learned potentials relaxed some other structures of this formula and put them higher, and DFT didn't calculate them, so one may still be lower."], "on_the_method": {"known_error": "This sort of defect wasn't checked systematically, but donors' levels deeper than 0.1 eV were 0.4 eV from measured ones on average, and anion vacancies' 0.6 eV; formation energies were 0.5 eV off for Schottky and Frenkel pairs, nearly all in halides, and a like calculation of neutral oxygen vacancies was 0.8 eV off."}}, "run_times": {"this_property": ["Our DFT code, r²SCAN single point (22 atoms, 36 k-points): 11 s on 4 vCPUs (AMD EPYC).", "Our DFT code, HSE06 single point with band energies (22 atoms, 36 k-points, bands at 1 k-point): 3.3 min on 16 vCPUs (AMD EPYC).", "Our DFT code, r²SCAN single point with band energies (22 atoms, 75 k-points, bands at 4 k-points): 8 s on 16 vCPUs (AMD EPYC).", "Our DFT code, r²SCAN DFPT Γ-point phonons, permittivity and Born charges with their ground state (22 atoms, 60 k-points, further k-points of its own for the field's response): 93 s on 16 vCPUs (AMD EPYC).", "pydefect, finite-size charge corrections, 18 runs: 2 to 4 s each on 4 vCPUs, summing to 48 s.", "Its runs, timed or not, include those on the perfect crystal, and any on an element, but not those behind its hull of competing phases."]}}